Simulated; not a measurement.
{"formula": "Cs2ClF", "space_group": "R-3m", "property": "effective masses", "method": {"name": "r²SCAN+rVV10 without spin–orbit coupling or phonons, as the bare bands' conductivity masses, averaged over each edge's carriers at 300 K", "program": "The DFT code and BoltzTraP2 26.3.1", "known_error": "We have no test on bands as narrow as its holes', whose masses depend strongly on the functional, and whose real carriers often hop as small polarons, while in our tests the electrons' masses of 12 semiconductors were 8% off HSE06's."}, "notes": ["A carrier's mass is the harmonic mean over directions.", "The distance to the next band is the least at one k-point, among the states within 0.1 eV of the edge.", "Spin–orbit coupling splits a degenerate valence top, and can make the holes' density-of-states mass lighter.", "The remaining notes are on the crystal's structure and ground state.", "The gap of a halide in r²SCAN+rVV10 is typically 25 to 35% too narrow, by our tests."], "values": {"electron_mass_mₑ": 0.43, "electron_masses_by_direction_mₑ": {"in the ab plane": 0.42, "along c": 0.46}, "electron_density_of_states_mass_mₑ": 0.43, "effective_density_of_conduction_states_at_300_K_per_cm3": 7.1e+18, "conduction_bottom_at": "Γ", "distance_to_the_next_conduction_band_eV": 0.98, "hole_mass_mₑ": 8.7, "hole_masses_by_direction_mₑ": {"in the ab plane": 6.7, "along c": 22}, "hole_density_of_states_mass_mₑ": 17, "effective_density_of_valence_states_at_300_K_per_cm3": 1.7e+21, "valence_top_at": "Γ", "distance_to_the_next_valence_band_eV": 0.0}, "structure": {"cell": {"a": 4.474, "c": 22.739}, "sites": [["Cs", "6c", 0, 0, 0.2362], ["Cl", "3a", 0, 0, 0], ["F", "3b", 0, 0, 0.5]], "relaxed_in": "r²SCAN+rVV10", "starting_structure": "a calculated one from the Alexandria database"}, "ground_state": {"method": "r²SCAN+rVV10", "program": "dft", "energy_above_hull_meV_per_atom": 43, "magnetic_order": "none"}, "notes_on_the_results": {"notes": ["Two bands meet at the valence top, to within 5 meV."]}, "run_times": {"this_property": ["r²SCAN+rVV10 single point with band energies, 3 runs (4 atoms, 64 k-points): from 8 s (bands at 58 k-points) to 27 s (bands at 289 k-points) on 4 vCPUs (Intel Xeon), summing to 48 s.", "r²SCAN+rVV10 single point with band energies, 2 runs (4 atoms, 64 k-points, bands at 320 k-points): 6 to 9 s each on 16 vCPUs (Intel Xeon).", "BoltzTraP2, band interpolation and Boltzmann transport (4 atoms, 4 bands, 470 irreducible k-points): 6 s on 4 vCPUs (AMD EPYC).", "Together these used 7.6 vCPU-minutes."]}}